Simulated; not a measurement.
{"material": "amorphous Sb₁₃Se₄₈Te₃₉", "nominal_atomic_percent": {"Sb": 13.0, "Se": 48.0, "Te": 39.0}, "how_its_cells_were_made": "A learned potential (a NEP) cooled 6 melts of about 100 atoms (starting temperature 1200 K) at 0.7 K/ps, under 0.3 GPa, and another, PET-MAD, annealed them. VASP, in r²SCAN+rVV10 without spin, then relaxed each glass's atoms and volume at 0 K. The melts were cooled under a load, which was chosen to bring six trial glasses near their measured densities. So fast a quench leaves more disorder than a real glass has, and the composition may really crystallise or unmix.", "cell": "Number 4 of 6. One cell's values scatter about the glass's.", "atoms_in_the_cell": {"Sb": 14, "Se": 49, "Te": 40}, "structure": {"method": "A learned potential's quench, last relaxed in r²SCAN+rVV10 by our DFT code.", "cubic_cell_side_angstrom": 14.915, "positions_angstrom": {"Sb": [[2.06, 3.7, 3.27], [13.26, 3.78, 11.8], [5.04, 8.93, 9.45], [9.63, 4.52, 10.98], [13.6, 14.89, 5.24], [6.6, 2.2, 11.12], [9.93, 10.54, 7.55], [2.17, 4.91, 10.37], [11.66, 11.8, 4.11], [8.61, 14.2, 3.84], [5.97, 12.88, 11.7], [1.97, 11.64, 10.88], [2.84, 0.6, 11.25], [13.78, 9.86, 0.79]], "Se": [[8.04, 6.68, 11.3], [3.79, 6.84, 8.44], [4.55, 11.63, 2.3], [12.87, 0.02, 7.73], [4.0, 4.47, 12.23], [7.41, 10.57, 14.81], [5.63, 3.59, 0.53], [4.25, 10.71, 12.37], [6.04, 13.53, 5.15], [0.8, 2.93, 11.62], [14.58, 11.06, 11.9], [8.23, 3.27, 9.22], [11.75, 2.08, 10.43], [10.1, 12.71, 6.05], [11.14, 14.05, 2.77], [2.8, 4.84, 5.96], [2.1, 9.28, 9.77], [10.92, 4.39, 4.47], [7.26, 11.28, 10.03], [8.78, 2.16, 5.8], [1.24, 0.56, 5.58], [7.64, 0.76, 1.75], [1.56, 14.2, 13.26], [13.94, 12.32, 5.28], [1.9, 2.04, 1.05], [13.09, 1.25, 13.84], [13.39, 5.44, 9.74], [10.84, 5.34, 8.05], [6.52, 9.63, 12.87], [8.15, 3.29, 12.83], [0.36, 6.01, 1.54], [11.27, 8.93, 6.01], [11.2, 9.94, 1.03], [7.47, 8.94, 6.21], [10.85, 0.53, 13.94], [13.99, 9.23, 3.37], [4.14, 2.17, 4.0], [0.85, 0.49, 9.58], [14.23, 8.55, 7.26], [8.4, 11.87, 2.71], [8.04, 14.83, 11.0], [10.28, 3.84, 0.47], [4.8, 10.52, 7.34], [9.93, 11.85, 12.46], [4.35, 13.82, 9.9], [0.75, 4.8, 7.24], [13.88, 12.42, 1.32], [5.41, 0.74, 13.53], [6.68, 12.22, 7.93]], "Te": [[11.39, 7.45, 1.93], [12.89, 4.78, 0.95], [11.19, 12.93, 10.49], [13.87, 7.46, 11.26], [0.68, 13.04, 8.55], [9.04, 6.5, 0.72], [13.67, 2.19, 1.67], [14.19, 6.32, 5.87], [6.85, 1.15, 7.03], [6.29, 11.23, 4.09], [12.3, 10.83, 9.12], [3.56, 3.14, 8.64], [5.02, 6.8, 12.64], [12.15, 2.59, 7.97], [5.78, 5.15, 8.52], [9.24, 7.9, 4.71], [7.42, 14.33, 14.49], [1.33, 12.42, 2.27], [9.12, 4.92, 6.25], [7.32, 8.63, 1.6], [3.82, 9.28, 0.96], [14.33, 3.14, 4.35], [4.86, 7.89, 5.01], [7.68, 7.63, 8.59], [1.89, 5.21, 14.58], [8.65, 14.44, 8.52], [4.49, 5.46, 1.7], [10.77, 13.0, 14.79], [2.62, 11.5, 14.73], [1.48, 9.87, 3.86], [9.49, 2.96, 2.73], [6.42, 5.91, 3.8], [2.31, 6.96, 4.35], [14.12, 13.6, 12.53], [9.65, 8.74, 11.81], [1.57, 9.74, 7.2], [11.75, 7.42, 12.99], [2.43, 13.38, 6.4], [4.38, 1.45, 1.56], [2.55, 7.81, 13.58]]}}, "density": {"method": "The volume that VASP's r²SCAN+rVV10 gave after the learned potential's quench.", "known_error": "It was about 4% under the measured density in 32 chalcogenide glasses and films.", "g_per_cm3": 5.34}, "thermal_conductivity": {"method": "Calculated by the harmonic theory of Allen and Feldman, in r²SCAN+rVV10 without spin, by our plane-wave PAW DFT code. That relaxed the cell's atoms again at its volume, to 0.003 eV/Å, and found its force constants by perturbation theory, at 300 eV and Γ. They were interpolated to 4×4×4 wavevectors, with the long-ranged forces of the Born charges. A mode's diffusivity sums its couplings to the others by the heat flux, and we gave that sum's delta function a Gaussian's standard deviation of 0.29 meV, which is four spacings of the lower half of the modes. The modes have Bose–Einstein statistics, and the structure is frozen at every temperature. Anharmonicity, the long free paths of sound waves, any electrons' heat and a film's interfaces are left out.", "known_error": "It usually reads low, and it failed its check on changes. For about 35 chalcogenide glasses and films at room temperature, it gave a median of about 0.75 of the measured value, and 0.6 to 1.15 for eight in ten. Most bulk selenides read about 0.7, as did Ge₂Sb₂Te₅, the best-measured film, while one laboratory's films and two Te-rich glasses mostly read high. It followed the changes among bulk Ge–Ga–Se glasses, but among like tellurides it did worse than assuming none. Other temperatures are unchecked, and many such glasses soften or crystallise below 600 K.", "at_300_k_w_per_m_k": 0.152, "along_x_y_and_z_at_300_k_w_per_m_k": [0.145, 0.157, 0.153], "by_temperature_w_per_m_k": {"100 K": 0.141, "150 K": 0.147, "200 K": 0.15, "250 K": 0.151, "300 K": 0.152, "400 K": 0.152, "500 K": 0.153, "600 K": 0.153}}, "run_times": ["r²SCAN+rVV10 relaxation, perturbation theory with a field and Allen–Feldman sums in our DFT code (103 atoms): 3,207 s on 16 vCPUs (AMD EPYC)."]}